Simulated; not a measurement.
{"formula": "Rb2Ce2S5", "space_group": "Cmce", "property": "relaxed structure and formation energy", "method": {"name": "r²SCAN+rVV10", "program": "dft", "known_error": "On compounds with a large volume per atom in our tests, it missed measured formation enthalpies by 0.06 eV per atom and volumes by 1.7% on average."}, "notes": ["A learned potential took the relaxation's first steps, and DFT finished it. No distortion of lower symmetry was looked for, except any that an order of spins or orbitals brings, so the crystal may be unstable against one.", "The hull is built from a list of measured and predicted phases of these elements, in the same method. Most of those were relaxed by a learned potential and then loosely by DFT, which in a few left the potential's cell as it was.", "A label such as S1 counts that element's sites, in the structure's order.", "The formation energy is relative to bcc Rb, fcc Ce and orthorhombic S₈.", "Our list of phases has no other structure of this formula, so none was compared.", "r²SCAN leaves the 4f electron of trivalent Ce at the Fermi level, which can make an insulator a metal. A partly filled 4f shell has several states in r²SCAN, and a calculation can end in one that is up to 0.1 eV per atom above the lowest."], "caution": "Some of these results are doubtful; see the notes after them.", "values": {"formation_energy_eV_per_atom": -1.889, "energy_above_hull_meV_per_atom": 34, "cohesive_energy_eV_per_atom": 4.75, "band_gap_eV": 0.71, "gap_is_direct": true, "least_direct_gap_eV": 0.71, "density_g_per_cm3": 4.29, "volume_Å3_per_atom": 26.29, "magnetic_order": "none", "dimensions_of_bonding": 3, "is_polar": false, "nearest_neighbours_Å": {"Ce–S": 2.7, "Rb–S": 3.29}, "neighbours": {"Rb": "7 S (1 at 3.29, 2 at 3.32 and 4 at 3.35 Å)", "Ce": "8 S (2 at 2.70, 2 at 2.88 and 4 at 2.95 Å) and 1 Ce at 3.61 Å", "S1": "4 Ce at 2.88 Å and 2 Rb at 3.29 Å", "S2": "3 Ce (1 at 2.70 and 2 at 2.95 Å) and 3 Rb (1 at 3.32 and 2 at 3.35 Å)"}, "lowest_mixture_of_other_formulas": [{"formula": "RbCeS2", "space_group": "R-3m", "share_of_atoms": 0.444, "formation_energy_eV_per_atom": -2.128, "structure_is_from": "the Materials Project"}, {"formula": "RbCe2S6", "space_group": "Immm", "share_of_atoms": 0.333, "formation_energy_eV_per_atom": -1.725, "structure_is_by_analogy": true}, {"formula": "Rb2CeS3", "space_group": "C2/m", "share_of_atoms": 0.222, "formation_energy_eV_per_atom": -1.811, "structure_is_from": "Alexandria"}], "energy_above_that_mixture_meV_per_atom": 34}, "structure": {"cell": {"a": 15.874, "b": 7.718, "c": 7.724}, "sites": [["Rb", "8d", 0.2073, 0, 0], ["Ce", "8f", 0, 0.1657, 0.3347], ["S", "4a", 0, 0, 0], ["S", "16g", 0.1086, 0.1444, 0.6442]], "relaxed_in": "r²SCAN+rVV10", "before_relaxation": {"source": "a calculated one from the Alexandria database", "space_group": "Cmce", "cell": {"a": 16.125, "b": 7.771, "c": 7.778}, "sites": [["Rb", "8d", 0.206, 0, 0], ["Ce", "8f", 0, 0.1663, 0.3338], ["S", "4a", 0, 0, 0], ["S", "16g", 0.107, 0.1432, 0.643]]}}, "notes_on_the_results": {"notes": ["Through its 8 S, Ce shares faces with 5 Ce, and corners with 2 Ce. That count leaves out Rb.", "The relaxed crystal is itself among the listed phases, one from Alexandria.", "No moments survive from a start with parallel spins.", "The band gap is direct, at Γ. The conduction bands are as low at the zone-boundary point k = (1, 0, 0), to within 0.01 eV. Here k is in the reciprocal axes of the conventional cell.", "At its size, the gap in r²SCAN+rVV10 is typically 20 to 40% too narrow, by our tests, and can be under half the real one.", "Its Ce comes out tetravalent, with no moment, which is doubtful in a compound without N, O, F or Cl: in our tests Ce was trivalent in all 30 such compounds that had a gap and a measured structure, though most of their formulas ask for that. So the real crystal, if it exists, may have moments on Ce, and then a narrower gap or none, whatever the method's usual error."]}, "run_times": {"relaxation_and_ground_state": ["The learned potential PET-MAD, first guess at the structure, which DFT may not use (18 atoms): 9 s on 4 vCPUs (Intel Xeon).", "r²SCAN+rVV10 single point, 3 runs (18 atoms): from 53 s (90 k-points) to 2.2 min (192 k-points) on 4 vCPUs (Intel Xeon), summing to 4.2 min.", "r²SCAN+rVV10 relaxation (18 atoms, 36 k-points, 5 steps): 97 s on 4 vCPUs (AMD EPYC).", "r²SCAN+rVV10 single point with band energies, 2 runs (18 atoms, 48 k-points): 38 s (bands at 9 k-points) and 2.9 min (bands at 77 k-points) on 4 vCPUs.", "Together these used 38 vCPU-minutes."]}}